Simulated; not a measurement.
{"title": "First ligand exchange, on TiN(111), with a full layer of NH in the places of the next N: Sn(NMe₂)₄ binds at N–H and loses NMe₂ as HNMe₂", "sort": "first ligand exchange", "process": "Steps of this sort occur in a precursor's half-cycle of atomic layer deposition. These molecules and this surface are one of many combinations that were calculated for comparison, and need not be a working process.", "equation": "N–H* + Sn(NMe₂)₄ → N–Sn(NMe₂)₃* + HNMe₂", "notation": "A star marks what is bound to the surface. NMe₂ is dimethylamido.", "surface": "TiN(111), with a full layer of NH in the places of the next N", "molecules": ["Sn(NMe₂)₄, tetrakis(dimethylamido)tin (TDMASn)", "HNMe₂, dimethylamine"], "series": [{"series": "on several surfaces: Sn(NMe₂)₄ binds at X–H and loses NMe₂ as HNMe₂", "what_changes": "the surface", "here": "TiN(111), with a full layer of NH in the places of the next N"}, {"series": "on TiN(111), with a full layer of NH in the places of the next N: M(NMe₂)₄ binds at N–H and loses NMe₂ as HNMe₂", "what_changes": "the central atom M", "here": "Sn"}], "method": {"slab": "The slab was cut from the bulk crystal, with 7 atomic layers, of which 4 are Ti. The lowest 3 are held at the bulk's places. A held layer of O covers its back. The cell has r²SCAN+rVV10's own lattice constants. The full, ordered layer is an idealised ending. For this record DFT relaxed all but the 48 held atoms of the slab's 120 (Ti₄₈N₄₈H₁₂O₁₂), in a periodic cell of 10.35 by 10.35 Å at 120° (0.93 nm²) that is 30 Å high.", "dft": "Plane-wave PAW DFT in our DFT code, with a cutoff of 540 eV (around which the plane waves fade out), a 3×3 mesh of k-points shifted from Γ by 0.5 and 0.5 of a step, Gaussian smearing of 0.2 eV and a dipole correction. Each gas is one molecule in a box, at the same cutoff. Structures were converged on r²SCAN+rVV10's own forces, to 0.03 eV/Å unless a doubt says otherwise, by our optimiser, in which a learned potential only chooses the next point. Each energy is then a single point with a search for lower electronic states, magnetic ones included. The values in rev-vdW-DF2 and RPBE are such single points on r²SCAN+rVV10's structures, and not those methods' own minima or saddles. RPBE has no dispersion term, so can put a state that dispersion binds, as it does a large adsorbed molecule, far too high.", "search": "Paths were searched with the potential PET-MAD (PET-MAD-S 1.6, learned from r²SCAN without spin), with D3(BJ) added. From 8 choices of reacting atoms it relaxed 200 poses with the bonds half made, tried to climb from 34 of them to saddles, and drove the bonds from 20 other starts, and found 7 paths, repeats included. The choices were of these sorts: at an NH bonded to three Ti, with that group's own hydrogen; at an NH bonded to three Ti, with the proton of a neighbour, an NH bonded to three Ti; at an NH bonded to three Ti, with that group's own hydrogen, from a start that also touches an NH bonded to three Ti. A second learned potential made 188 further searches for saddles and relaxed 200 poses of the adsorbed gas. The path that is given began as the second potential's proposal. 5 of the lowest paths were then tried in DFT. The record gives one that runs downhill from the gas if there is one, and otherwise the lowest, preferring those without side reactions. Each saddle has a negative curvature in DFT, and was followed down on both sides. A lower path, or another reaction altogether, may exist. Any barrier between the gas and the path's start wasn't searched for in DFT.", "zero_point_terms": "They are harmonic, from the vibrations of 18 atoms at and around the reacting bonds, with all the others held. Each is for r²SCAN+rVV10's own states, and needn't suit a method whose value is between others. None is given for a value whose free molecule isn't wholly among those atoms.", "warnings": "The optimiser's points go through the program's interface for dynamics, which can warn of a trajectory's energy whenever the search jumps to an unrelated structure. A real change of electronic state at a given structure shows against its single point, and is then listed as a doubt."}, "known_errors": ["This sort of step missed our check against measurements. Against 4 measured apparent activation energies, of silanes with silica's OH and of water with Al–CH₃, with zero-point terms added, r²SCAN+rVV10 was off by 0.27 eV on average (31% of their mean size), and too low in 2. On the same structures the error was 0.26 eV (30%) in HSE06-D3(BJ), 0.28 eV (33%) in rev-vdW-DF2, 0.48 eV (56%) in RPBE. Of 5 differences over 0.3 eV between those cases, r²SCAN+rVV10 had the right sign in 3, and was off by 0.45 eV (55%) on average. One reference was measured in supercritical CO₂, and one is our slope through two measured rates. No barrier of a metal precursor, or on a nitride, was checked. As a rough test of energies, one molecule's ligand exchanges in r²SCAN+rVV10 released this share of a whole cycle's measured heat, which includes the film's condensation: 72% for Al₂O₃.", "In 97 random steps of this kind, searched with one potential, a second search with twice the tries found a path more than 0.1 eV lower, or one with no barrier, in 16, where barriers averaged 0.9 eV. Three slower ones hadn't ended, and neither search can find a mechanism that wasn't among its routes.", "On our structures, mostly of non-metals, VASP's single points repeated 133 of r²SCAN+rVV10's barriers to 0.008 eV on average (1% of their mean size), and 159 reaction energies to 0.012 eV (1%). A finer k-mesh moved such values by under 0.01 eV on average (under 1%), and by 0.17 eV at most.", "Energies are electronic ones, extrapolated to no smearing, with no zero-point, thermal or entropy terms and no spin–orbit coupling. They hold for this slab and coverage, and the slab's size wasn't varied for this case."], "doubts": ["Some of these results are doubtful; see the notes after them."], "reacting_bonds": {"site_and_mechanism": "at an NH bonded to three Ti, with that group's own hydrogen", "bonds_to_form": ["H98–N123", "Sn121–N97"], "bonds_to_break": ["N97–H98"], "bonds_free_to_break_or_stay": ["Sn121–N123"]}, "outcome": "One saddle was found on the path.", "values": [{"quantity": "barrier, for a part of the step", "definition": "The energy of the saddle less that of intermediate 1.", "eV": {"r²SCAN+rVV10": 0.87, "rev-vdW-DF2": 0.77, "RPBE": 1.06}, "agreement": "The slab's 2 methods with dispersion span 0.10 eV, or 11% of r²SCAN+rVV10's value.", "zero_point_term_to_add_eV": {"r²SCAN+rVV10": -0.1}}, {"quantity": "saddle's energy from the gas, for a part of the step", "definition": "The energy of the saddle less that of the reactants apart. It's negative where the saddle lies below the gas's level.", "eV": {"r²SCAN+rVV10": -0.01, "rev-vdW-DF2": 0.02, "RPBE": 1.74}, "agreement": "The slab's 2 methods with dispersion lie on both sides of zero, and span 0.03 eV."}, {"quantity": "reverse barrier, for a part of the step", "definition": "The energy of the saddle less that of the path's end.", "eV": {"r²SCAN+rVV10": 1.5, "rev-vdW-DF2": 1.29, "RPBE": 0.73}, "agreement": "The slab's 2 methods with dispersion span 0.21 eV, or 14% of r²SCAN+rVV10's value.", "zero_point_term_to_add_eV": {"r²SCAN+rVV10": -0.14}}, {"quantity": "largest rise", "definition": "Each method's own largest rise from one state to a later one, between the reactants and the products, among the states that it calculated. In r²SCAN+rVV10 it's from intermediate 1 to the saddle.", "eV": {"r²SCAN+rVV10": 0.87, "rev-vdW-DF2": 0.77, "RPBE": 1.74}, "agreement": "The slab's 2 methods with dispersion span 0.10 eV, or 11% of r²SCAN+rVV10's value.", "zero_point_term_to_add_eV": {"r²SCAN+rVV10": -0.1}}, {"quantity": "adsorption energy", "definition": "The energy of intermediate 1 less that of the reactants apart. It's negative where the gas binds, before it reacts. Only places near the reacting sites were searched.", "eV": {"r²SCAN+rVV10": -0.88, "rev-vdW-DF2": -0.75, "RPBE": 0.68}, "agreement": "The slab's 2 methods with dispersion agree on the sign, and span 0.13 eV, or 15% of r²SCAN+rVV10's value. RPBE, without dispersion, has the opposite sign to r²SCAN+rVV10."}, {"quantity": "reaction energy", "definition": "The energy of the products apart less that of the reactants apart. It's negative where the step releases energy. The surface after was relaxed from this path's end, and may not be in its lowest form.", "eV": {"r²SCAN+rVV10": -1.06, "rev-vdW-DF2": -0.91, "RPBE": 0.52}, "agreement": "The slab's 2 methods with dispersion agree on the sign, and span 0.15 eV, or 14% of r²SCAN+rVV10's value. RPBE, without dispersion, has the opposite sign to r²SCAN+rVV10."}, {"quantity": "reaction energy before anything leaves", "definition": "The energy of the path's end less that of the reactants apart.", "eV": {"r²SCAN+rVV10": -1.51, "rev-vdW-DF2": -1.27, "RPBE": 1.01}, "agreement": "The slab's 2 methods with dispersion agree on the sign, and span 0.24 eV, or 16% of r²SCAN+rVV10's value. RPBE, without dispersion, has the opposite sign to r²SCAN+rVV10."}, {"quantity": "desorption energy of what leaves", "definition": "The energy of the products apart less that of the path's end. It includes the surface's relaxation afterwards, and no barrier to it was searched for.", "eV": {"r²SCAN+rVV10": 0.45, "rev-vdW-DF2": 0.36, "RPBE": -0.49}, "agreement": "The slab's 2 methods with dispersion agree on the sign, and span 0.09 eV, or 20% of r²SCAN+rVV10's value. RPBE, without dispersion, has the opposite sign to r²SCAN+rVV10.", "zero_point_term_to_add_eV": {"r²SCAN+rVV10": -0.04}}], "notes": ["Where two minima follow each other on the path, the saddle between them wasn't located. They can differ in conformation or in bonding.", "A separate search over sites and conformers found no product of this equation alone that lies more than 0.05 eV below this path's.", "No rate is given, since the barrier or the vibrations that were calculated don't support one."], "states": {"about": "All of these are r²SCAN+rVV10's, unless a key names another method. An atom's number is its place in the cell, and a bonded neighbour is any atom within about 1.3 times the sum of the covalent radii, which at a saddle can be a mere contact. Energies count from the surface before the step, with any arriving gas far away. An imaginary wavenumber is from DFT's curvature along a direction that the optimiser's model gave, so its size is a lower limit. Stiff vibrations are the harmonic ones above 1300 cm⁻¹, of the atoms around the reacting bonds alone. Atoms' moments are Hirshfeld's. Where a molecule has no bound empty level, its LUMO is a state of its box. The dipole is the whole cell's, and is positive where its positive end is on top.", "in_order": [{"state": "the surface before the step", "is": "a minimum", "lengths_Å": {"N97–H98": 1.01}, "stiff_vibrations_per_cm": [3509], "bonded_neighbours_Å": {"N97": "H98 1.01, Ti82 2.03, Ti79 2.03, Ti83 2.03", "H98": "N97 1.01"}, "bader_charges_e": {"N97": -1.45, "H98": 0.35}, "work_function_eV": 2.49, "dipole_e_Å": 1.76}, {"state": "the arriving gas", "is": "a molecule of SnC₈H₂₄N₄", "lengths_Å": {"Sn121–N123": 2.03}, "bonded_neighbours_Å": {"Sn121": "N123 2.03, N141 2.03, N150 2.03, N132 2.03", "N123": "C122 1.45, C124 1.45, Sn121 2.03"}, "bader_charges_e": {"Sn121": 2.14, "N123": -1.23}, "homo_lumo_gap_eV": {"r²SCAN+rVV10": 3.89}}, {"state": "the path's start", "is": "a minimum", "energy_eV": -0.88, "lengths_Å": {"H98–N123": 2.37, "Sn121–N97": 4.49, "N97–H98": 1.02, "Sn121–N123": 2.04}}, {"state": "intermediate 1", "is": "a minimum", "energy_eV": -0.88, "lengths_Å": {"H98–N123": 2.39, "Sn121–N97": 4.46, "N97–H98": 1.02, "Sn121–N123": 2.03}, "bonded_neighbours_Å": {"N97": "H98 1.02, Ti79 2.02, Ti83 2.03, Ti82 2.04", "H98": "N97 1.02", "Sn121": "N150 2.02, N141 2.03, N123 2.03, N132 2.04", "N123": "C122 1.45, C124 1.45, Sn121 2.03"}, "bader_charges_e": {"N97": -1.47, "H98": 0.39, "Sn121": 2.16, "N123": -1.22}, "work_function_eV": 2.29, "dipole_e_Å": 1.86}, {"state": "the saddle", "is": "a saddle", "energy_eV": -0.01, "lengths_Å": {"H98–N123": 1.25, "Sn121–N97": 4.31, "N97–H98": 1.35, "Sn121–N123": 2.25}, "angles_deg": {"N97–H98–N123": 170, "Sn121–N123–H98": 121, "H98–N97–Sn121": 20, "N123–Sn121–N97": 29}, "imaginary_wavenumber_per_cm": 1136, "bonded_neighbours_Å": {"N97": "H98 1.35, Ti83 1.96, Ti82 1.97, Ti79 1.98", "H98": "N123 1.25, N97 1.35", "Sn121": "N141 2.04, N150 2.06, N132 2.10, N123 2.25", "N123": "H98 1.25, C122 1.47, C124 1.47, Sn121 2.25"}, "bader_charges_e": {"N97": -1.5, "H98": 0.5, "Sn121": 1.86, "N123": -1.12}, "moments_muB": {"cell": 0.41, "N97": 0.0, "H98": 0.0, "Sn121": 0.13, "N123": 0.05}, "work_function_eV": 2.81, "dipole_e_Å": 1.59}, {"state": "intermediate 2", "is": "a minimum", "energy_eV": -0.73, "lengths_Å": {"H98–N123": 1.02, "Sn121–N97": 4.55, "N97–H98": 2.25, "Sn121–N123": 3.23}}, {"state": "the path's end", "is": "a minimum", "energy_eV": -1.51, "lengths_Å": {"H98–N123": 1.02, "Sn121–N97": 2.03, "N97–H98": 5.94, "Sn121–N123": 5.46}, "bonded_neighbours_Å": {"N97": "Sn121 2.03, Ti82 2.04, Ti83 2.06, Ti79 2.06", "H98": "N123 1.02", "Sn121": "N97 2.03, N132 2.05, N150 2.08, N141 2.10", "N123": "H98 1.02, C124 1.45, C122 1.45"}, "bader_charges_e": {"N97": -1.59, "H98": 0.33, "Sn121": 2.12, "N123": -1.03}, "work_function_eV": 2.96, "dipole_e_Å": 1.52}, {"state": "the surface after the step", "is": "a minimum", "lengths_Å": {"Sn121–N97": 2.02}, "bonded_neighbours_Å": {"N97": "Sn121 2.02, Ti82 2.04, Ti79 2.06, Ti83 2.06", "Sn121": "N97 2.02, N132 2.06, N150 2.07, N141 2.10"}, "bader_charges_e": {"N97": -1.59, "Sn121": 2.14}, "work_function_eV": 2.75, "dipole_e_Å": 1.62}, {"state": "the leaving gas", "is": "a molecule of C₂H₇N", "lengths_Å": {"H98–N123": 1.01}, "bonded_neighbours_Å": {"H98": "N123 1.01", "N123": "H98 1.01, C122 1.45, C124 1.45"}, "bader_charges_e": {"H98": 0.34, "N123": -1.03}, "homo_lumo_gap_eV": {"r²SCAN+rVV10": 5.15}}]}, "structures": {"about": "Positions in Å of the reacting groups and the atoms that hold them, with the vacuum along +z. The slab is periodic in its plane, so two bonded atoms may be printed a cell apart. The minima and saddles are r²SCAN+rVV10's.", "the path's start": "Ti79 0.87 7.47 14.29; Ti82 3.45 5.97 14.27; Ti83 3.45 8.96 14.30; N97 2.59 7.46 15.36; H98 2.69 7.36 16.36; Sn121 2.16 6.07 19.60; C122 4.85 7.23 18.94; N123 3.43 7.33 18.62; C124 3.01 8.72 18.52; H125 5.13 7.81 19.83; H126 5.45 7.61 18.10; H127 5.14 6.19 19.11; H128 1.97 8.78 18.18; H129 3.62 9.24 17.77; H130 3.11 9.27 19.47; C131 -0.57 7.02 18.64; N132 0.40 5.94 18.60; C133 -0.25 4.64 18.58; H134 -0.07 7.99 18.77; H135 -1.31 6.91 19.45; H136 -1.12 7.07 17.69; H137 -0.87 4.54 17.67; H138 0.49 3.84 18.56; H139 -0.91 4.47 19.45; C140 2.87 7.29 22.26; N141 1.82 6.58 21.55; C142 0.50 6.94 21.99; H143 2.82 7.07 23.33; H144 3.86 6.96 21.91; H145 2.82 8.38 22.14; H146 -0.26 6.38 21.45; H147 0.27 8.02 21.86; H148 0.38 6.71 23.06; C149 3.78 3.74 18.52; N150 3.15 4.32 19.69; C151 2.72 3.31 20.65; H152 4.09 4.52 17.82; H153 3.13 3.04 17.98; H154 4.68 3.18 18.82; H155 2.25 3.78 21.51; H156 3.59 2.74 21.00; H157 2.01 2.59 20.21", "the saddle": "Ti79 0.88 7.47 14.34; Ti82 3.43 5.99 14.36; Ti83 3.43 8.92 14.37; N97 2.57 7.46 15.36; H98 2.37 7.30 16.69; Sn121 1.55 5.59 19.12; C122 3.69 7.69 18.32; N123 2.32 7.35 17.93; C124 1.42 8.45 18.29; H125 3.77 7.91 19.39; H126 4.00 8.58 17.75; H127 4.37 6.87 18.08; H128 0.39 8.17 18.10; H129 1.66 9.33 17.68; H130 1.52 8.71 19.35; C131 -1.51 5.84 18.78; N132 -0.44 4.94 19.17; C133 -0.73 3.57 18.80; H134 -1.30 6.86 19.10; H135 -2.44 5.53 19.27; H136 -1.70 5.85 17.69; H137 -1.08 3.46 17.76; H138 0.15 2.93 18.93; H139 -1.53 3.17 19.45; C140 2.75 6.88 21.62; N141 1.54 6.41 20.99; C142 0.35 6.94 21.61; H143 2.74 6.63 22.69; H144 3.62 6.41 21.17; H145 2.88 7.98 21.55; H146 -0.54 6.45 21.21; H147 0.24 8.04 21.47; H148 0.37 6.76 22.69; C149 3.96 3.79 18.43; N150 3.13 4.32 19.49; C151 2.92 3.35 20.55; H152 4.09 4.52 17.63; H153 3.57 2.87 17.97; H154 4.96 3.55 18.83; H155 2.27 3.77 21.32; H156 3.89 3.11 21.02; H157 2.49 2.40 20.20", "the path's end": "Ti79 0.87 7.46 14.29; Ti82 3.45 5.97 14.32; Ti83 3.44 8.95 14.28; N97 2.59 7.46 15.42; H98 1.90 12.63 18.27; Sn121 2.62 7.55 17.45; C122 3.92 12.56 18.53; N123 2.57 12.78 19.02; C124 2.39 14.12 19.56; H125 4.61 12.60 19.37; H126 4.24 13.31 17.79; H127 3.99 11.57 18.08; H128 1.39 14.23 19.96; H129 2.57 14.92 18.83; H130 3.10 14.26 20.39; C131 0.66 9.77 18.45; N132 0.88 8.36 18.18; C133 -0.24 7.55 18.56; H134 1.48 10.38 18.07; H135 0.57 9.97 19.53; H136 -0.26 10.13 17.96; H137 -1.14 7.79 17.96; H138 -0.03 6.49 18.42; H139 -0.52 7.69 19.62; C140 5.37 7.96 18.46; N141 4.14 8.73 18.30; C142 3.80 9.30 19.60; H143 5.30 7.17 19.22; H144 5.67 7.50 17.51; H145 6.19 8.63 18.77; H146 2.92 9.94 19.56; H147 4.63 9.93 19.94; H148 3.64 8.54 20.39; C149 3.69 4.75 18.29; N150 2.64 5.74 18.46; C151 2.31 5.84 19.87; H152 4.05 4.71 17.26; H153 3.31 3.75 18.54; H154 4.56 4.94 18.95; H155 1.60 6.65 20.06; H156 3.20 6.01 20.50; H157 1.85 4.90 20.22"}, "notes_on_the_results": {"doubts": ["Another proposed path, which might be lower, came to nothing in DFT. It reacted in another way first.", "The single point of the saddle has a force of 0.09 eV/Å, where the run that made its structure had 0.02. That run had no spin, and the single point has moments.", "The single point of intermediate 2 has a force of 0.12 eV/Å, where the run that made its structure had 0.03. That run had no spin, and the single point has moments."]}, "run_times": ["search for the step's paths with the learned potential PET-MAD and D3(BJ) (157 atoms): 17,581 s on 16 vCPUs (AMD EPYC).", "first guesses at the step's saddles with the learned potential PET-MAD and D3(BJ) (157 atoms): 1,061 s on 16 vCPUs (AMD EPYC).", "searches for saddles and their ends with a learned potential, and not DFT, 3 runs (157 atoms): 40 to 597 s each on one shared H100.", "turning groups about their bonds, with no energies: 3 s on 4 vCPUs (AMD EPYC).", "relaxations with a learned potential, and not DFT, 2 runs (147 to 157 atoms): 30 to 72 s each on one shared H100.", "checks of the proposed structures with the learned potential PET-MAD and D3(BJ), 2 runs (157 atoms): 67 to 291 s each on 8 vCPUs (Intel Xeon).", "r²SCAN+rVV10 relaxation in our DFT code, with the learned potential PET-MAD choosing the steps, 10 runs (120 to 157 atoms): 194 to 1,414 s each on 16 vCPUs (AMD EPYC, Intel Xeon).", "r²SCAN+rVV10 single point in our DFT code, with a search for lower electronic states, 15 runs (120 to 157 atoms): 726 to 3,974 s each on 16 vCPUs (AMD EPYC, AMD EPYC 9755, Intel Xeon, Intel Xeon 6975P-C).", "r²SCAN+rVV10 relaxation of a molecule in our DFT code, with the learned potential PET-MAD choosing the steps (37 atoms): 37 s on 16 vCPUs (AMD EPYC).", "r²SCAN+rVV10 single point of a molecule in our DFT code, with a search for lower electronic states (37 atoms): 30 s on 16 vCPUs (AMD EPYC).", "r²SCAN+rVV10 search for saddles and their ends in our DFT code, with the learned potential PET-MAD choosing the steps (157 atoms): 45,630 s on 16 vCPUs (AMD EPYC).", "search for the lowest product with the learned potential PET-MAD and D3(BJ) (157 atoms): 822 s on 16 vCPUs (AMD EPYC).", "r²SCAN+rVV10 relaxation of a molecule in our DFT code, with the learned potential PET-MAD choosing the steps, 2 runs (10 atoms): 17 to 25 s each on 8 vCPUs (AMD EPYC, Intel Xeon).", "r²SCAN+rVV10 single point of a molecule in our DFT code, with a search for lower electronic states, 2 runs (10 atoms): 19 to 22 s each on 8 vCPUs (AMD EPYC, Intel Xeon).", "rev-vdW-DF2 single point of a molecule in our DFT code, with a search for lower electronic states (37 atoms): 29 s on 16 vCPUs (AMD EPYC).", "RPBE single point of a molecule in our DFT code, with a search for lower electronic states (37 atoms): 18 s on 16 vCPUs (AMD EPYC).", "rev-vdW-DF2 single point of a molecule in our DFT code, with a search for lower electronic states (10 atoms): 17 s on 8 vCPUs (AMD EPYC).", "RPBE single point of a molecule in our DFT code, with a search for lower electronic states (10 atoms): 14 s on 8 vCPUs (AMD EPYC 9755).", "rev-vdW-DF2 single point in our DFT code, with a search for lower electronic states (120 atoms): 381 s on 16 vCPUs (AMD EPYC).", "RPBE single point in our DFT code, with a search for lower electronic states (120 atoms): 455 s on 16 vCPUs (AMD EPYC).", "rev-vdW-DF2 single points on 4 structures in our DFT code, with a search for lower electronic states (157 atoms): 787 s on 32 vCPUs (AMD EPYC).", "RPBE single points on 4 structures in our DFT code, with a search for lower electronic states (157 atoms): 1,606 s on 32 vCPUs (Intel Xeon 6975P-C).", "r²SCAN+rVV10 force constants by finite differences in our DFT code, 6 runs (37 to 157 atoms): 844 to 6,583 s each on 16 vCPUs (AMD EPYC, AMD EPYC 9755, Intel Xeon).", "r²SCAN+rVV10 force constants by finite differences in our DFT code (10 atoms): 247 s on 8 vCPUs (AMD EPYC 9755)."]}